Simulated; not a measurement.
{"formula": "Al8C3N4", "space_group": "R-3m", "property": "dilute substitutional solute", "of": {"solute": "Zr", "on_the_site_of": "Al"}, "method": {"name": "r²SCAN supercell, relaxed in a fixed cell and corrected for its strain", "program": "dft", "known_error": "In pure non-magnetic metals, plain r²SCAN missed 22 measured heats of solution by 0.13 eV on average and up to 0.5, 32 changes of volume by 0.6 Å³ and up to 3.8, with transition metals' the worst, and 18 bindings with a vacancy by 0.07 eV and up to 0.2, and all three heats at saturation were 0.3 to 0.7 eV too high; no compound was checked."}, "notes": ["An element's sites are numbered in the order in which the structure lists them."], "structure": {"cell": {"a": 3.213, "c": 55.348}, "sites": [["Al", "6c", 0, 0, 0.0627], ["Al", "6c", 0, 0, 0.1501], ["Al", "6c", 0, 0, 0.2252], ["Al", "6c", 0, 0, 0.3158], ["C", "3a", 0, 0, 0], ["C", "6c", 0, 0, 0.1901], ["N", "6c", 0, 0, 0.0958], ["N", "6c", 0, 0, 0.2826]], "relaxed_in": "r²SCAN", "starting_structure": "a measured one from the Crystallography Open Database"}, "values": {"replaces": "Al", "site": ["Al", "6c", 0, 0, 0.2252], "heat_of_solution_from_its_element_eV": -0.8, "chemical_potential_of_the_replaced_atom_for_that_heat_from_its_element_eV": -0.39, "heat_of_solution_at_saturation_eV": 1.32, "change_of_volume_Å3_per_solute_atom": 7.8}, "ground_state": {"method": "r²SCAN", "program": "dft", "energy_above_hull_meV_per_atom": 116, "magnetic_order": "none"}, "notes_on_the_results": {"notes": ["One atom of Zr took the place of one of Al in a supercell of 105 atoms that repeats every 8.5 Å, and the atoms were relaxed in the fixed cell. Each of four unlike sites was calculated.", "Its heat of solution on Al3 is −0.80 eV, counted from ω-Zr (space group P6/mmm, lower in r²SCAN than its usual form), so dissolving it gives off heat. By these energies the host lies above a mixture of other phases, and so can't grow in equilibrium. The conditions that those would set stand in for its growth, and of them the one that favours the solute most is taken, with a chemical potential, counted from the element at 0 K, of −0.39 eV for Al, in equilibrium with elemental C and solid Al₄C₃ from the Materials Project. The heat would be 0.24 eV on Al4, 0.33 eV on Al2 and 0.57 eV on Al1. At saturation the heat on Al3 is 1.32 eV, with chemical potentials, counted from the elements at 0 K, of −1.82 eV for Zr and −0.09 eV for Al, in equilibrium with solid Al₄C₃ from the Materials Project, solid ZrAl₃ from the Materials Project and solid Zr₂Al₃C₄ from the Materials Project. The higher the heat at saturation, the less dissolves there. The other elements' sites weren't calculated, and may be cheaper. The host lies 116 meV per atom above its competing phases of other formulas, and is taken as level with them for the chemical potentials, which is a convention: setting them by the host and some of those phases could move a heat by many times that much.", "With the Zr on Al3, relaxing moves the nearest atoms: 1 C by 0.05 Å outwards; 3 N by 0.16 Å outwards. The Zr ends 0.04 Å off the site, and as nearest neighbours has 1 C at 2.04 Å and 3 N at 2.13 Å. By the cell's stress and the host's bulk modulus, each atom of Zr would swell the crystal by 7.8 Å³, or 71% of a mean atom's volume. For the fixed cell's strain, 0.02 eV has been taken off its energy there. For a large misfit, larger cells changed the heats by up to 0.2 eV in our three tests, and may change them by more. The Zr has next to no moment.", "On Al4 the Zr would change the volume by +7.7 Å³, has a moment of 0.23 μB, and has 1 N at 2.00 Å and 3 C at 2.32 Å. On Al2 it would change the volume by +9.8 Å³, has next to no moment, and has 4 C at 2.05 to 2.25 Å. On Al1 it would change the volume by +9.1 Å³, has next to no moment, and has 4 N at 1.96 to 2.12 Å.", "No site between the atoms was calculated. Each cell was relaxed again after the Zr had been pushed 0.3 Å off its place, so that no symmetry could hold it. That gained no more than 0.02 eV. A lower form may still have been missed. Zero-point motion and the entropy of vibrations are left out."]}, "run_times": {"this_property": ["Choice of a supercell: 1 s on 16 vCPUs (AMD EPYC).", "r²SCAN single point (15 atoms, 1,029 k-points): 22 s on 16 vCPUs (AMD EPYC).", "r²SCAN single point, 10 runs: from 18 s (15 atoms, 1,029 k-points) to 8.8 min (105 atoms, 147 k-points, spin-polarised) on 16 vCPUs (AMD EPYC), summing to 27 min.", "r²SCAN relaxation in a fixed cell, 13 runs (105 atoms, 24 k-points): from 50 s (5 steps) to 3.1 min (spin-polarised, 7 steps) on 16 vCPUs (AMD EPYC), summing to 17 min.", "Together these used 12 vCPU-hours.", "Its runs, timed or not, include those on the perfect crystal, but not any shared ones behind its elements' energies and its competing phases."]}}